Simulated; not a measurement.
{"title": "Later ligand exchange, on Si(100)-(2×1), with one OH and one H on each dimer, and every OH on the same side of the row: first Ti(NMe₂)₄ binds at O–H and loses NMe₂ as HNMe₂; and in this step the grafted group loses NMe₂ as HNMe₂ to another O–H", "sort": "later ligand exchange", "process": "Steps of this sort occur in a precursor's half-cycle of atomic layer deposition. These molecules and this surface are one of many combinations that were calculated for comparison, and need not be a working process.", "equation": "O–H* + O–Ti(NMe₂)₃* → (O)₂Ti(NMe₂)₂* + HNMe₂", "notation": "A star marks what is bound to the surface. The atoms before a grafted atom count the surface's hydrogens that its ligands have taken, and it may be bonded to more. NMe₂ is dimethylamido.", "surface": "Si(100)-(2×1), with one OH and one H on each dimer, and every OH on the same side of the row, carrying the product of O–H* + Ti(NMe₂)₄ → O–Ti(NMe₂)₃* + HNMe₂. Its Ti atom is bonded to one O of the face's own", "molecules": ["Ti(NMe₂)₄, tetrakis(dimethylamido)titanium (TDMAT)", "HNMe₂, dimethylamine"], "series": [{"series": "on several surfaces: first Ti(NMe₂)₄ binds at X–H and loses NMe₂ as HNMe₂; and in this step the grafted group loses NMe₂ as HNMe₂ to another X–H", "what_changes": "the surface", "here": "Si(100)-(2×1), with one OH and one H on each dimer, and every OH on the same side of the row"}, {"series": "on Si(100)-(2×1), with one OH and one H on each dimer, and every OH on the same side of the row: first M(NMe₂)₄ binds at O–H and loses NMe₂ as HNMe₂; and in this step the grafted group loses NMe₂ as HNMe₂ to another O–H", "what_changes": "the central atom M", "here": "Ti"}, {"series": "on Si(100)-(2×1), with one OH and one H on each dimer, and every OH on the same side of the row: first TiL₄ binds at O–H and loses L as HL; and in this step the grafted group loses L as HL to another O–H", "what_changes": "the ligand L", "here": "NMe₂"}, {"series": "on Si(100)-(2×1), with one OH and one H on each dimer, and every OH on the same side of the row: Ti(NMe₂)₄ loses one NMe₂ after another, the first as it arrives from the gas", "what_changes": "the number of ligands already lost", "here": 1}], "method": {"slab": "The slab was cut from the bulk crystal, with 7 atomic layers and an H-capped back. The lowest 2 layers and their H are held. The best arrangements from annealing with the learned potential PET-MAD-S were at most 0.01 eV lower in DFT. The cell has r²SCAN+rVV10's own lattice constants. For this record DFT relaxed all but the 32 held atoms of the slab's 111 (TiSi₅₆C₆H₄₁N₃O₄), in a periodic cell of 10.87 by 10.87 Å at 90° (1.18 nm²) that is 27.5 Å high. Any DFT that went into making the slab beforehand, as for its lattice constants, was done in our DFT code, another plane-wave PAW code.", "dft": "Plane-wave PAW DFT in VASP 6.6.1, with a cutoff of 500 eV, a 2×2 mesh of k-points shifted from Γ by 0.5 and 0.5 of a step, Gaussian smearing of 0.01 eV and a dipole correction. Each gas is one molecule in a box, at the same cutoff. The PAW datasets are VASP's C_GW_new, H_GW, N_GW_new, O_GW_new, Si and Ti_sv_GW, whose projectors are applied in real space on slabs. Structures were converged on r²SCAN+rVV10's own forces, to 0.03 eV/Å unless a doubt says otherwise, by our optimiser, in which a learned potential only chooses the next point. Each energy is then a single point from a fresh start, with its total moment held at a whole number. Where a closed shell on a slab had orbitals that polarise easily, or a narrow gap, a start with opposed moments was tried too, and a triplet if that won, if the gap was narrow or, in r²SCAN+rVV10, if one atom had filled and empty levels close together. A molecule with a small gap was tried at other total moments. Other methods began from r²SCAN+rVV10's moments, and on a slab kept an open shell's total. The lowest state is given, and that search can miss a lower one. The values in HSE06-D3(BJ), rev-vdW-DF2 and RPBE are such single points on r²SCAN+rVV10's structures, and not those methods' own minima or saddles. RPBE has no dispersion term, so can put a state that dispersion binds, as it does a large adsorbed molecule, far too high. Short launches in RPBE start each run, seed its spins, and print the charges of r²SCAN+rVV10's orbitals, which they then hold still. Their energies and forces, of which VASP can warn, aren't used.", "search": "Paths were searched with the potential PET-MAD (PET-MAD-S 1.6, learned from r²SCAN without spin), with D3(BJ) added. From 6 choices of reacting atoms it relaxed 224 poses with the bonds half made, tried to climb from 32 of them to saddles, and drove the bonds from 20 other starts, and found 38 paths, repeats included. A second learned potential made 164 further searches for saddles. 4 of the lowest paths were then tried in DFT. The record gives one that runs downhill from the gas if there is one, and otherwise the lowest, preferring those without side reactions. Each saddle has a negative curvature in DFT, and was followed down on both sides. A lower path, or another reaction altogether, may exist.", "clusters": "A value “on a cluster” is the slab's in HSE06-D3(BJ), plus the named method's less HSE06-D3(BJ)'s on C2H15N3O2SiTi, which is cut from each structure around the reacting atoms, with H on its 8 cut bonds. A gas is its own cluster. Those runs are PySCF's, all-electron and scalar-relativistic (X2C), with density fitting and no counterpoise correction. The functionals are in x2c-TZVPPall with added diffuse functions, and the VV10 and rVV10 terms are evaluated on densities that were converged without them. CCSD(T) is on restricted Hartree–Fock orbitals in x2c-TZVPPall, with a frozen core, and without the empty natural orbitals that MP2 and HSE06 hardly fill. MP2 adds those orbitals and the step to x2c-QZVPPall with diffuse functions, without extrapolating. Whatever the cluster leaves out, such as most of a molecule's binding by dispersion, stays the hybrid's. In six other cases, ωB97M-V's values on a cluster lay a mean 0.07 eV (6%) from its values on the whole slab in our DFT code, mostly binding more, and 0.19 eV (25%) for one adsorption.", "zero_point_terms": "They are harmonic, from the vibrations of 16 atoms at and around the reacting bonds, with all the others held. Each is for r²SCAN+rVV10's own states, and needn't suit a method whose value is between others. DFT's are from central differences of 0.03 Å, which soften the turning of an X–H, so that a free H₂'s or HF's reads up to about 200i cm⁻¹. "}, "known_errors": ["This sort of step missed our check against measurements. Against 4 measured apparent activation energies, of silanes with silica's OH and of water with Al–CH₃, with zero-point terms added, r²SCAN+rVV10 was off by 0.27 eV on average (31% of their mean size), and too low in 2. On the same structures the error was 0.26 eV (30%) in HSE06-D3(BJ), 0.28 eV (33%) in rev-vdW-DF2, 0.48 eV (56%) in RPBE. Of 5 differences over 0.3 eV between those cases, r²SCAN+rVV10 had the right sign in 3, and was off by 0.45 eV (55%) on average. One reference was measured in supercritical CO₂, and one is our slope through two measured rates. No barrier of a metal precursor, or on a nitride, was checked. As a rough test of energies, one molecule's ligand exchanges in r²SCAN+rVV10 released this share of a whole cycle's measured heat, which includes the film's condensation: 72% for Al₂O₃. These checks, and any counts of repeated searches, are from calculations in our DFT code, another code. On our DFT code's structures for 81 cases, VASP's barriers and energies differed from that code's by a mean 0.016 eV in r²SCAN+rVV10 (1.4% of their mean size), by 0.009 eV or less in HSE06-D3(BJ) and RPBE (under 1%), and by 0.031 eV in rev-vdW-DF2 (3%). In the 38 quickest of 64 cases that were repeated whole, r²SCAN+rVV10's values differed by a median 0.013 eV (1%). But three of those searches ended with another path or site, and had values up to fourfold, or 1.5 eV, apart.", "In 97 random steps of this kind, searched with one potential, a second search with twice the tries found a path more than 0.1 eV lower, or one with no barrier, in 16, where barriers averaged 0.9 eV. Three slower ones hadn't ended, and neither search can find a mechanism that wasn't among its routes.", "In our DFT code, a finer k-mesh moved barriers and reaction energies by under 0.01 eV on average (under 1%), and by 0.17 eV at most.", "Energies are electronic ones, extrapolated to no smearing, with no zero-point, thermal or entropy terms and no spin–orbit coupling. They hold for this slab and coverage, and the slab's size wasn't varied for this case."], "doubts": ["Some of these results are doubtful; see the notes after them."], "reacting_bonds": {"site_and_mechanism": "at an OH bonded to one Si, with that group's own hydrogen", "bonds_to_form": ["H82–N86", "Ti84–O81"], "bonds_to_break": ["O81–H82"], "bonds_free_to_break_or_stay": ["Ti84–N86"]}, "outcome": "One saddle was found on the path. The path's largest rise is from the path's end to the products apart.", "values": [{"quantity": "barrier, for a part of the step", "definition": "The energy of the saddle less that of the surface before the step.", "eV": {"r²SCAN+rVV10": 0.26, "CCSD(T) on a cluster": 0.29, "HSE06-D3(BJ)": 0.31, "rev-vdW-DF2": 0.22, "RPBE": 0.24, "ωB97M-V on a cluster": 0.26}, "agreement": "The slab's 3 methods with dispersion span 0.09 eV, or 35% of r²SCAN+rVV10's value.", "zero_point_term_to_add_eV": {"r²SCAN+rVV10": 0.05}}, {"quantity": "reverse barrier, for a part of the step", "definition": "The energy of the saddle less that of the path's end.", "eV": {"r²SCAN+rVV10": 0.76, "CCSD(T) on a cluster": 0.84, "HSE06-D3(BJ)": 0.69, "rev-vdW-DF2": 0.67, "RPBE": 0.42, "ωB97M-V on a cluster": 0.78}, "agreement": "The slab's 3 methods with dispersion span 0.09 eV, or 12% of r²SCAN+rVV10's value.", "zero_point_term_to_add_eV": {"r²SCAN+rVV10": -0.06}}, {"quantity": "largest rise", "definition": "Each method's own largest rise from one state to a later one, between the reactants and the products, among the states that it calculated. In r²SCAN+rVV10 it's from the path's end to the products apart.", "eV": {"r²SCAN+rVV10": 0.5, "CCSD(T) on a cluster": 0.53, "HSE06-D3(BJ)": 0.38, "rev-vdW-DF2": 0.44, "RPBE": 0.24, "ωB97M-V on a cluster": 0.42}, "agreement": "The slab's 3 methods with dispersion span 0.12 eV, or 24% of r²SCAN+rVV10's value.", "zero_point_term_to_add_eV": {"r²SCAN+rVV10": -0.08}}, {"quantity": "reaction energy", "definition": "The energy of the products apart less that of the surface before the step. It's negative where the step releases energy. The surface after was relaxed from this path's end, and may not be in its lowest form.", "eV": {"r²SCAN+rVV10": 0.0, "CCSD(T) on a cluster": -0.02, "HSE06-D3(BJ)": 0.0, "rev-vdW-DF2": -0.01, "RPBE": -0.65, "ωB97M-V on a cluster": -0.1}, "agreement": "The slab's 3 methods with dispersion span 0.01 eV.", "zero_point_term_to_add_eV": {"r²SCAN+rVV10": 0.03}}, {"quantity": "reaction energy before anything leaves", "definition": "The energy of the path's end less that of the surface before the step.", "eV": {"r²SCAN+rVV10": -0.5, "CCSD(T) on a cluster": -0.55, "HSE06-D3(BJ)": -0.38, "rev-vdW-DF2": -0.45, "RPBE": -0.18, "ωB97M-V on a cluster": -0.52}, "agreement": "The slab's 3 methods with dispersion agree on the sign, and span 0.12 eV, or 24% of r²SCAN+rVV10's value. RPBE, without dispersion, has the same sign as r²SCAN+rVV10.", "zero_point_term_to_add_eV": {"r²SCAN+rVV10": 0.11}}, {"quantity": "desorption energy of what leaves", "definition": "The energy of the products apart less that of the path's end. It includes the surface's relaxation afterwards, and no barrier to it was searched for.", "eV": {"r²SCAN+rVV10": 0.5, "CCSD(T) on a cluster": 0.53, "HSE06-D3(BJ)": 0.38, "rev-vdW-DF2": 0.44, "RPBE": -0.47, "ωB97M-V on a cluster": 0.42}, "agreement": "The slab's 3 methods with dispersion agree on the sign, and span 0.12 eV, or 24% of r²SCAN+rVV10's value. RPBE, without dispersion, has the opposite sign to r²SCAN+rVV10.", "zero_point_term_to_add_eV": {"r²SCAN+rVV10": -0.08}}], "notes": ["Where two minima follow each other on the path, the saddle between them wasn't located. They can differ in conformation or in bonding.", "A separate search over sites and conformers found no product of this equation alone that lies more than 0.05 eV below this path's.", "No rate is given, since the barrier or the vibrations that were calculated don't support one.", "HSE06-D3(BJ)'s exact exchange is on VASP's coarser grid (PRECFOCK = Fast). "], "states": {"about": "All of these are r²SCAN+rVV10's, unless a key names another method. An atom's number is its place in the cell, and a bonded neighbour is any atom within about 1.3 times the sum of the covalent radii, which at a saddle can be a mere contact. Energies count from the surface before the step, with any arriving gas far away. An imaginary wavenumber is from DFT's curvature along a direction that the optimiser's model gave, so its size is roughly a lower limit. A slab's gap and edges are those of the whole thin slab at its k-points, surface states and underside included, so they aren't the material's own. Those points omit Γ, so they can overstate even the slab's gap, and serve only to compare states. Where a molecule has no bound empty level, its LUMO is a state of its box. The dipole is the whole cell's, and is positive where its positive end is on top. Bader's charges are left out where their basins were doubtful, and on a slab with covalent bonds between like atoms, where their signs can mislead. Hirshfeld's are on another scale, and are usually several times smaller. ", "in_order": [{"state": "the surface before the step", "is": "a minimum", "energy_eV": 0.0, "lengths_Å": {"H82–N86": 4.62, "Ti84–O81": 4.02, "O81–H82": 1.0, "Ti84–N86": 1.89}, "bonded_neighbours_Å": {"O81": "H82 1.00, Si55 1.65", "H82": "O81 1.00", "Ti84": "O83 1.83, N86 1.89, N104 1.89, N95 1.95", "N86": "C85 1.45, C87 1.45, Ti84 1.89"}, "hirshfeld_charges_e": {"O81": -0.3, "H82": 0.1, "N86": -0.26}, "gap_eV": {"r²SCAN+rVV10": 1.54, "HSE06-D3(BJ)": 1.98}, "band_edges_from_the_vacuum_eV": {"r²SCAN+rVV10": {"highest_filled": -4.36, "lowest_empty": -2.82}, "HSE06-D3(BJ)": {"highest_filled": -4.67, "lowest_empty": -2.69}}, "dipole_e_Å": 0.58}, {"state": "the path's start", "is": "a minimum", "energy_eV": 0.0, "lengths_Å": {"H82–N86": 1.76, "Ti84–O81": 4.01, "O81–H82": 1.0, "Ti84–N86": 1.96}}, {"state": "intermediate 1", "is": "a minimum", "energy_eV": 0.14, "lengths_Å": {"H82–N86": 1.16, "Ti84–O81": 3.83, "O81–H82": 1.35, "Ti84–N86": 2.06}}, {"state": "the saddle", "is": "a saddle", "energy_eV": 0.26, "lengths_Å": {"H82–N86": 1.08, "Ti84–O81": 3.08, "O81–H82": 1.54, "Ti84–N86": 2.13}, "angles_deg": {"O81–H82–N86": 155, "Ti84–N86–H82": 94, "H82–O81–Ti84": 52, "N86–Ti84–O81": 55}, "bonded_neighbours_Å": {"O81": "Si55 1.60", "H82": "N86 1.08", "Ti84": "O83 1.79, N104 1.87, N95 1.89, N86 2.13", "N86": "H82 1.08, C85 1.47, C87 1.47, Ti84 2.13"}, "hirshfeld_charges_e": {"O81": -0.41, "H82": 0.07, "N86": -0.16}, "gap_eV": {"r²SCAN+rVV10": 1.48, "HSE06-D3(BJ)": 1.92}, "dipole_e_Å": 1.05}, {"state": "the path's end", "is": "a minimum", "energy_eV": -0.5, "lengths_Å": {"H82–N86": 1.02, "Ti84–O81": 1.98, "O81–H82": 2.28, "Ti84–N86": 2.24}, "bonded_neighbours_Å": {"O81": "Si55 1.63, Ti84 1.98", "H82": "N86 1.02", "Ti84": "O83 1.85, O81 1.98, N95 1.91, N104 1.95, N86 2.24", "N86": "H82 1.02, C87 1.47, C85 1.47, Ti84 2.24"}, "hirshfeld_charges_e": {"O81": -0.42, "H82": 0.1, "N86": -0.13}, "gap_eV": {"r²SCAN+rVV10": 1.5, "HSE06-D3(BJ)": 1.95}, "dipole_e_Å": 0.61}, {"state": "the surface after the step", "is": "a minimum", "lengths_Å": {"Ti84–O81": 1.86}, "bonded_neighbours_Å": {"O81": "Si55 1.65, Ti84 1.86", "Ti84": "O83 1.85, O81 1.86, N95 1.88, N104 1.88"}, "hirshfeld_charges_e": {"O81": -0.42}, "gap_eV": {"r²SCAN+rVV10": 1.54, "HSE06-D3(BJ)": 1.98}, "band_edges_from_the_vacuum_eV": {"r²SCAN+rVV10": {"highest_filled": -4.47, "lowest_empty": -2.93}, "HSE06-D3(BJ)": {"highest_filled": -4.78, "lowest_empty": -2.8}}, "dipole_e_Å": 0.51}, {"state": "the leaving gas", "is": "a molecule of C₂H₇N", "lengths_Å": {"H82–N86": 1.01}, "bonded_neighbours_Å": {"H82": "N86 1.01", "N86": "H82 1.01, C85 1.45, C87 1.45"}, "hirshfeld_charges_e": {"H82": 0.1, "N86": -0.17}, "homo_lumo_gap_eV": {"r²SCAN+rVV10": 5.13, "HSE06-D3(BJ)": 5.61}}]}, "structures": {"about": "Positions in Å of the reacting groups and the atoms that hold them, with the vacuum along +z. The slab is periodic in its plane, so two bonded atoms may be printed a cell apart. The minima and saddles are r²SCAN+rVV10's.", "the path's start": "Si55 8.64 10.33 14.98; O81 8.10 10.59 16.51; H82 8.51 11.29 17.11; O83 10.94 13.46 16.47; Ti84 10.42 13.38 18.22; C85 8.15 11.79 19.45; N86 8.65 12.55 18.32; C87 7.60 13.37 17.72; H88 7.33 11.13 19.14; H89 8.94 11.18 19.89; H90 7.75 12.45 20.24; H91 7.99 13.92 16.86; H92 7.18 14.10 18.43; H93 6.78 12.74 17.36; N95 11.49 12.27 19.31; N104 10.34 15.12 18.94", "the saddle": "Si55 8.69 10.42 15.09; O81 8.46 10.90 16.60; H82 8.03 12.01 17.58; O83 10.75 13.35 16.40; Ti84 10.23 12.94 18.07; C85 7.77 11.90 19.61; N86 8.15 12.67 18.42; C87 7.37 13.90 18.27; H88 6.70 11.65 19.58; H89 8.35 10.98 19.65; H90 7.96 12.49 20.52; H91 7.60 14.37 17.32; H92 7.61 14.60 19.08; H93 6.30 13.68 18.29; N95 11.25 11.62 18.96; N104 10.56 14.53 19.00", "the path's end": "Si55 8.70 10.46 14.98; O81 8.45 11.15 16.43; H82 7.07 12.86 17.06; O83 10.63 13.13 16.45; Ti84 9.56 12.24 17.66; C85 6.75 11.99 18.85; N86 7.46 12.95 18.00; C87 7.25 14.33 18.47; H88 5.68 12.24 18.94; H89 6.84 10.99 18.42; H90 7.19 11.99 19.85; H91 7.80 15.02 17.84; H92 7.62 14.41 19.49; H93 6.18 14.59 18.45; N95 10.28 10.66 18.46; N104 10.08 13.38 19.16"}, "notes_on_the_results": {"doubts": ["O81–H82 parted between the path's start and intermediate 1, where no saddle was located, so the saddles given are those of other parts of the step.", "The step draws O83 and O81, which are to hold Ti84, from 4.0 to 3.1 Å apart. Its energies include any strain of that, and may be far lower at a closer pair."]}, "run_times": ["search for the lowest product with the learned potential PET-MAD and D3(BJ), 2 runs (111 to 121 atoms): 583 to 940 s each on 16 vCPUs (AMD EPYC).", "first guesses at the step's saddles with the learned potential PET-MAD and D3(BJ), 2 runs (111 to 121 atoms): 599 to 735 s each on 16 vCPUs (AMD EPYC).", "relaxations with a learned potential, and not DFT, 2 runs (101 to 111 atoms): 26 to 79 s each on one shared H100.", "checks of the proposed structures with the learned potential PET-MAD and D3(BJ), 3 runs (111 to 121 atoms): 75 to 322 s each on 8 vCPUs (AMD EPYC, Intel Xeon).", "search for the step's paths with the learned potential PET-MAD and D3(BJ) (111 atoms): 3,271 s on 16 vCPUs (Intel Xeon).", "searches for saddles and their ends with a learned potential, and not DFT, 3 runs (111 atoms): 10 to 77 s each on one shared H100.", "single points of a molecule or a capped cluster in HSE06-D3(BJ), ωB97M-V, r²SCAN+rVV10, in a triple-zeta basis, in PySCF, 5 runs (10 to 24 atoms): 25 to 229 s each on 8 vCPUs (AMD EPYC, Intel Xeon).", "CCSD(T) of a molecule or a capped cluster in a triple-zeta basis, with MP2 in a quadruple-zeta one, in PySCF, 4 runs (14 to 24 atoms): 157 to 1,710 s each on 16 vCPUs (AMD EPYC, Intel Xeon).", "CCSD(T) of a molecule or a capped cluster in a triple-zeta basis, with MP2 in a quadruple-zeta one, in PySCF (10 atoms): 18 s on 8 vCPUs (Intel Xeon)."]}